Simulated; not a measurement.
{"formula": "Mg5Cu", "space_group": "C2/m", "property": "relaxed structure and formation energy", "method": {"name": "r²SCAN", "program": "dft", "known_error": "On alloys and other crystals with few anions or none in our tests, it missed measured formation enthalpies by 0.05 eV per atom and volumes by 1.5% on average. Its competing phases and elements may have used any of our builds. Put on one zero, their energies agreed within 0.13 meV per atom in nine of ten, but about one magnetic run in fifty ended in another state."}, "notes": ["A learned potential took the relaxation's first steps, and DFT finished it. No distortion of lower symmetry was looked for, except any that an order of spins or orbitals brings, so the crystal may be unstable against one.", "The hull is built from a list of measured and predicted phases of these elements, in the same method. Most of those were relaxed by a learned potential and then loosely by DFT, which in a few left the potential's cell as it was.", "In our tests the cohesive energies of 22 transition metals missed by 0.4 eV per atom on average, and a compound carries its elements' errors in proportion.", "The states at the Fermi level are averaged over about 0.1 eV.", "A label such as Mg1 counts that element's sites, in the structure's order.", "The formation energy is relative to hcp Mg and fcc Cu."], "values": {"formation_energy_eV_per_atom": 0.005, "energy_above_hull_meV_per_atom": 52, "cohesive_energy_eV_per_atom": 2.07, "band_gap_eV": 0.0, "states_at_fermi_level_per_eV_per_atom": 0.34, "unenhanced_sommerfeld_coefficient_mJ_per_K2_per_mol_of_atoms": 0.79, "density_g_per_cm3": 2.56, "volume_Å3_per_atom": 19.99, "magnetic_order": "none", "dimensions_of_bonding": 3, "is_polar": false, "nearest_neighbours_Å": {"Mg–Cu": 2.67, "Mg–Mg": 2.99}, "neighbours": {"Mg1": "12 Mg at 3.01 to 3.35 Å", "Mg2": "2 Cu at 2.82 Å (70° apart) and 11 Mg at 3.11 to 3.35 Å", "Mg3": "2 Cu at 2.67 Å (75° apart) and 10 Mg at 2.99 to 3.24 Å", "Cu": "8 Mg (4 at 2.67 and 4 at 2.82 Å) [cube]"}, "shortest_distances_of_other_pairs_Å": {"Cu–Cu": 3.24}, "lowest_mixture_of_other_formulas": [{"formula": "Mg2Cu", "space_group": "Fddd", "share_of_atoms": 0.5, "formation_energy_eV_per_atom": -0.095, "structure_is_from": "the Materials Project"}, {"formula": "Mg", "share_of_atoms": 0.5}], "energy_above_that_mixture_meV_per_atom": 52}, "structure": {"cell": {"a": 10.769, "b": 3.238, "c": 7.354, "beta": 110.71}, "sites": [["Mg", "2a", 0, 0, 0], ["Mg", "4i", 0.3324, 0, 0.2001], ["Mg", "4i", 0.3586, 0, 0.641], ["Cu", "2c", 0, 0, 0.5]], "relaxed_in": "r²SCAN", "before_relaxation": {"source": "a calculated one from the Alexandria database", "space_group": "C2/m", "cell": {"a": 10.916, "b": 3.133, "c": 7.832, "beta": 113.41}, "sites": [["Mg", "2a", 0, 0, 0], ["Mg", "4i", 0.3286, 0, 0.2016], ["Mg", "4i", 0.3624, 0, 0.6412], ["Cu", "2c", 0, 0, 0.5]]}}, "notes_on_the_results": {"notes": ["Another structure of this formula, one from Alexandria in space group P4/mmm, lies 13 meV per atom below the crystal. That structure has a formation energy of −0.008 eV per atom and 20.1 Å³ per atom, and is listed with 6 atoms in its primitive cell. On its own mesh of k-points, that structure's gap is zero in r²SCAN.", "No moments survive from a start with parallel spins."]}, "run_times": {"relaxation_and_ground_state": ["The learned potential PET-MAD, first guess at the structure, which DFT may not use (6 atoms): 13 s on 4 vCPUs (Intel Xeon).", "r²SCAN single point, 4 runs (6 atoms): from 7 s (288 k-points, light settings) to 16 s (800 k-points) on 4 vCPUs (Intel Xeon), summing to 51 s.", "r²SCAN relaxation, 2 runs (6 atoms): 6 s (375 k-points, 4 steps) and 12 s (800 k-points, 5 steps) on 16 vCPUs (Intel Xeon).", "r²SCAN single point with band energies (6 atoms, 432 k-points, bands at 501 k-points): 5 s on 16 vCPUs (Intel Xeon).", "Together these used 10 vCPU-minutes."]}}